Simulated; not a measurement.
{"formula": "Ca3EuPt2Si6", "space_group": "P6/mmm", "property": "Mössbauer parameters", "of": {"nucleus": "151Eu"}, "method": {"name": "r²SCAN", "program": "dft", "known_error": "In our tests its isomer shifts missed 26 measured ones by 1.3 mm/s on average, of a range of 14."}, "notes": ["The parameters are for atoms at rest. Velocities are for the γ ray of 21.54 keV. The coupling is eQVzz, for the ground level's tabulated quadrupole moment Q of +903 mb (Stone, IAEA, INDC(NDS)-0833, 2021).", "The isomer shift is against EuF₃, from the density at the nucleus by a straight line that is fitted to the measured shifts of 26 sites. It spreads the shifts of Eu(II) about half as widely again as they are measured. For Eu(III) it has held only in oxides and a fluoride. Beside Cl and Br, r²SCAN left that ion partly divalent, and its shift 4 mm/s too low. We haven't compared this nucleus's calculated couplings with measured ones.", "Spin–orbit coupling is left out, which can move the gradients at and beside Eu and Pt. In our tests it moved some heavy elements' by next to nothing, and Bi's in Bi₂Se₃ by over half.", "The gradients are those of the magnetic state, whose order, uneven filling of the orbitals or slight distortion can give a site a gradient or an asymmetry that the structure's symmetry forbids.", "In a metal, Eu that is really trivalent or of intermediate valence can come out too nearly divalent, with a shift that is several mm/s too low.", "The remaining notes are on the crystal's structure and ground state.", "r²SCAN puts Eu's filled 4f levels too high, which narrows the gap of a compound of divalent Eu or closes it, and its volume can be 5% too small. It also binds trivalent Eu too weakly, by about 0.6 eV for each Eu atom beyond its usual error, in our test against measurement.", "r²SCAN can choose the wrong magnetic order in a metal."], "values": {"sites": {"Eu": {"isomer_shift_mm_per_s": -7.8, "quadrupole_coupling_mm_per_s": 0.2, "Vzz_1e21_V_per_m2": 0.163, "asymmetry": 0, "Vzz_axis": "along c"}}}, "structure": {"cell": {"a": 8.194, "c": 4.268}, "sites": [["Ca", "3f", 0.5, 0, 0], ["Eu", "1a", 0, 0, 0], ["Pt", "2d", "1/3", "2/3", 0.5], ["Si", "6m", 0.1665, 0.333, 0.5]], "relaxed_in": "r²SCAN", "starting_structure": "a calculated one, made by putting other elements into a structure from the Materials Project or the Crystallography Open Database and relaxing it with the learned potential PET-OMat"}, "ground_state": {"method": "r²SCAN", "program": "dft", "energy_above_hull_meV_per_atom": 0, "magnetic_order": "antiferromagnetic"}, "notes_on_the_results": {"notes": ["No hyperfine field is given, since in our tests at Eu and Gd its contact part was 3 to 8 times the whole measured field."]}, "run_times": {"this_property": ["r²SCAN single point with electric field gradients, 2 runs (24 atoms, spin-polarised): 39 s (6×6×6 k-mesh) and 55 s (8×8×8 k-mesh) on 16 vCPUs (Intel Xeon)."]}}